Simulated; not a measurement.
{"formula": "LaAc(AsO4)2", "space_group": "I-4m2", "property": "relaxed structure and formation energy", "method": {"name": "r²SCAN", "program": "dft", "known_error": "On oxides and halides in our tests, it missed measured formation enthalpies by 0.07 eV per atom and volumes by 1% on average."}, "notes": ["A learned potential took the relaxation's first steps, and DFT finished it. No distortion of lower symmetry was looked for, except any that an order of spins or orbitals brings, so the crystal may be unstable against one.", "The values with spin–orbit coupling rest on a further run, with no atom moved. All the others leave it out.", "The hull is built from a list of measured and predicted phases of these elements, in the same method. Most of those were relaxed by a learned potential and then loosely by DFT, which in a few left the potential's cell as it was.", "A label such as As1 counts that element's sites, in the structure's order.", "The formation energy is relative to double hcp La, fcc Ac, black As (not its usual form) and O₂ molecules.", "Our list of phases has no other structure of this formula, so none was compared.", "Actinium has no stable isotope, so this crystal is radioactive.", "The gap in r²SCAN is typically 20 to 30% too narrow, by our tests."], "structure": {"cell": {"a": 7.493, "c": 6.647}, "sites": [["La", "2a", 0, 0, 0], ["Ac", "2c", 0, 0.5, 0.25], ["As", "2b", 0, 0, 0.5], ["As", "2d", 0, 0.5, 0.75], ["O", "8i", 0.1731, 0, 0.6631], ["O", "8i", 0.3222, 0, 0.0921]], "relaxed_in": "r²SCAN", "before_relaxation": {"source": "a calculated one from the Alexandria database", "space_group": "I-4m2", "cell": {"a": 7.561, "c": 6.698}, "sites": [["La", "2a", 0, 0, 0], ["Ac", "2c", 0, 0.5, 0.25], ["As", "2b", 0, 0, 0.5], ["As", "2d", 0, 0.5, 0.75], ["O", "8i", 0.1737, 0, 0.6665], ["O", "8i", 0.3216, 0, 0.0888]]}}, "values": {"formation_energy_eV_per_atom": -2.591, "energy_above_hull_meV_per_atom": 37, "cohesive_energy_eV_per_atom": 5.58, "band_gap_eV": 4.75, "gap_is_direct": false, "least_direct_gap_eV": 4.79, "density_g_per_cm3": 5.73, "volume_Å3_per_atom": 15.55, "magnetic_order": "none", "formation_energy_with_spin_orbit_eV_per_atom": -2.589, "band_gap_with_spin_orbit_eV": 4.71, "least_direct_gap_with_spin_orbit_eV": 4.8, "dimensions_of_bonding": 3, "is_polar": false, "nearest_neighbours_Å": {"As–O": 1.69, "La–O": 2.49, "Ac–O": 2.52}, "neighbours": {"La": "8 O (4 at 2.49 and 4 at 2.59 Å) [distorted LaO₈ triangular dodecahedron]", "Ac": "8 O (4 at 2.52 and 4 at 2.64 Å)", "As1": "4 O at 1.69 Å [AsO₄ tetrahedron, angles 100 to 114°]", "As2": "4 O at 1.70 Å [AsO₄ tetrahedron, angles 104 to 113°]", "O1": "1 As at 1.69 Å, 1 Ac at 2.52 Å and 1 La at 2.59 Å", "O2": "1 As at 1.70 Å, 1 La at 2.49 Å and 1 Ac at 2.64 Å"}, "lowest_mixture_of_other_formulas": [{"formula": "AcAsO4", "space_group": "P2_1/c", "share_of_atoms": 0.5, "formation_energy_eV_per_atom": -2.647, "structure_is_by_analogy": true}, {"formula": "LaAsO4", "space_group": "P2_1/c", "share_of_atoms": 0.5, "formation_energy_eV_per_atom": -2.608, "structure_is_from": "the Materials Project"}], "energy_above_that_mixture_meV_per_atom": 37}, "notes_on_the_results": {"notes": ["Through its 8 O, La shares edges with 4 Ac and 2 As, and corners with 4 As. Through its 8 O, Ac shares edges with 4 La and 2 As, and corners with 4 As. Through its 4 O, As1 shares edges with 2 La, and corners with 4 Ac. Through its 4 O, As2 shares edges with 2 Ac, and corners with 4 La.", "No moments survive from a start with parallel spins.", "The band gap is indirect, from the zone-boundary point k = (0.5, 0, 0.5) to Γ. The least direct gap lies at Γ. Here k is in the reciprocal axes of the conventional cell."]}, "run_times": {"relaxation_and_ground_state": ["The learned potential PET-MAD, first guess at the structure, which DFT may not use (12 atoms): 17 s on 4 vCPUs (Intel Xeon).", "r²SCAN single point, 3 runs (12 atoms): from 11 s (32 k-points) to 33 s (6×6×6 k-mesh) on 4 vCPUs (Intel Xeon), summing to 74 s.", "r²SCAN relaxation (12 atoms, 45 k-points, 6 steps): 38 s on 4 vCPUs (Intel Xeon).", "r²SCAN single point with band energies, 2 runs (12 atoms, 45 k-points): 15 s (bands at 8 k-points) and 33 s (bands at 36 k-points) on 4 vCPUs (Intel Xeon).", "r²SCAN+SOC single point with band energies (12 atoms, 32 k-points, bands at 10 k-points): 83 s on 4 vCPUs (Intel Xeon).", "Together these used 17 vCPU-minutes."]}}